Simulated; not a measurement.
{"formula": "BP", "crystal": "BP", "space_group": "F-43m", "property": "how much a point defect lowers the lattice thermal conductivity", "of": {"defect": "O on P's site", "site": "4c (0.25, 0.25, 0.25)", "charge": 0, "unpaired_electrons": 1, "guest's_distance_from_that_site_in_r²SCAN_Å": 0.45, "masses_amu": {"O": 16.0, "P": 31.0}, "1e20_per_cm3_as_percent_of_the_atoms": 0.12}, "series": ["Defects on P's site in BP, at a charge of 0, as scatterers of heat", "O on P's site in BP, at each charge, as a scatterer of heat", "O on P's site in different crystals, at a charge of 0, as a scatterer of heat"], "method": {"programs": "VASP 6.6.1 for the forces, phono3py 4.13 for three-phonon scattering and the Boltzmann equation, FourPhonon 1.3 for four-phonon scattering, and our own scripts for the sum over the three lowest branches, isotope scattering (by Tamura's formula), relaxations, force constants and T-matrix", "steps": ["The defect's spin and starting structure were taken from a separate search of ours in VASP, among several structures. By that search's energies in r²SCAN, set against HSE06's band edges, this is its stable charge for Fermi levels from 0.75 to 1.87 eV above the valence-band top, in a gap of 1.96 eV.", "It was relaxed in r²SCAN in supercells of 64 and 216 sites, and from r²SCAN's structure in HSE06 and in PBEsol in 64, each at that method's own lattice constants, with its spin held. Since one k-point can distort a defect in the small supercell, r²SCAN relaxed it there with 4 symmetric ones, and the force that one alone then leaves was taken out of the other two methods' relaxations. Its distances and stretching constants are given for the large supercell in r²SCAN, and for the small one in the other two. ", "In each of those, force constants were calculated for the guest and its first neighbours, and for any far-moved or spin-bearing atoms and their neighbours, by moves of ±0.02 Å, with symmetry used for equivalent atoms. In r²SCAN's small supercell that was done for the nearest 17 atoms, out to about the second neighbours, and every method takes the outer ones' part from there. HSE06 and PBEsol take the change from the small supercell to the large one from r²SCAN. Further out, to about 9 Å, the change in the force constants comes from the defect's strain and the pure crystal's third-order constants.", "Each phonon's rate of scattering is the T-matrix's, which holds to all orders for one defect in an endless crystal (after Mingo and others, 2010). It's averaged over the defect's orientations, multiplied by the concentration, and added to the phonon's other rates. A rate that is given for a frequency is a weighted mean over the phonons within about 12% of it, each scaled to it as the fourth power (or within about 20% and as the square, for the pure crystal's). So near a sharp resonance it can be far from the rate at that very frequency. Mass and bonds interfere, so their separate parts don't add up to the whole. A resonance here is a frequency at which one scattering channel's phase shift rises through an odd multiple of π/2, where that channel scatters as strongly as it can. It may be sharp or very broad, and is counted only if the shift goes on by at least 0.1π before it falls back. The shifts are found with the crystal's spectrum smoothed over about 0.2% of its highest frequency, so a resonance that needs a sharper feature of that spectrum, such as a flat band's edge, isn't counted. In 200 tests on coarser grids of frequencies and wavevectors, 96% gave the same result within 3%. In the others the lowest resonance moved by up to 60%, or was found on only one grid.", "The pure crystal was relaxed in each method, at 0 K and with no thermal expansion. HSE06's was relaxed in r²SCAN with the hybrid's change in the forces and stress added, as found in a supercell of 64 atoms.", "Its harmonic force constants come from moving each atom by ±0.02 Å, in r²SCAN in a supercell of 216 atoms. HSE06's and PBEsol's are those, plus the method's own difference from r²SCAN in 64 atoms. Each supercell has one k-point, away from Γ, and a cutoff of 420 eV. The dipoles' long-range part has VASP's Born charges in PBEsol, and the electronic permittivity in r²SCAN from our DFT code.", "Its third- and fourth-order constants were fitted to the forces in small, randomly shaken supercells, in r²SCAN and in PBEsol. HSE06 has no fit of its own. It takes r²SCAN's, with the third order multiplied by 1.04, the ratio of the two methods' cubic forces in one shaken supercell.", "The conductivity is the lattice's alone, with three-phonon, four-phonon and natural isotope scattering, and is a mean over directions unless one is named. Relaxation times were summed over a mesh of 29,791 wavevectors, except in the three lowest branches, which our own script summed over 6,000 distinct ones that crowd towards Γ. There the three- and four-phonon rates are interpolated, with the three-phonon ones near Γ calculated on meshes two and four times as fine. For longer waves than were calculated, both are taken to fall as the square of the frequency. What the full solution of the Boltzmann equation adds to the relaxation times' result was taken from a mesh of 9,261 wavevectors, and the tunnelling between branches was added."], "known_error": "This method missed our pass mark against measurements at 300 K. For 11 impurities that give few free carriers, r²SCAN's added thermal resistivity is typically off by a factor of 1.6, either way, where the mark was 1.5. The worst three are off by 2.5 to 3, and the conductivity itself typically by 22%. Of 21 pairs of their samples that differ clearly, 15 are in the right order. A twelfth impurity gave no result. The change in the force constants is cut off beyond the nearest atoms, in every method alike. Against r²SCAN's own forces for a frozen sound wave, on ten dopants, that put the bonds' part of the scattering off by about 10% in the middle of the acoustic band, and by a typical factor of 1.5 (2.7 at worst) at the lowest frequencies tested, either way. Against published calculations of 12 defects, r²SCAN's added resistivity is within 40% for nine. For three shallow dopants it's about two to four times smaller than theirs, which we haven't explained."}, "results": {"r²SCAN": {"mean_conductivity_at_300_K_W_per_m_K": {"pure": 452, "1e17 per cm³": 451, "1e18 per cm³": 445, "1e19 per cm³": 397, "1e20 per cm³": 228, "1e21 per cm³": 82.4}, "defects_per_cm3_that_lower_it_by": {"a tenth": 7.9e+18, "half": 1e+20}, "with_1e20_defects_per_cm3": {"fall_at_300_K_percent": 49, "added_thermal_resistivity_at_300_K_m_K_per_kW": 2.2, "conductivity_at_300_K_with_part_of_the_scattering_W_per_m_K": {"the change of mass alone": 370, "the change of the bonds alone": 204}, "other_conductivities_W_per_m_K": {"at 200 K": {"pure": 903, "with_defects": 367}, "at 400 K": {"pure": 297, "with_defects": 173}, "at 600 K": {"pure": 177, "with_defects": 120}, "with boundaries that limit free paths to 20 nm, at 300 K": {"pure": 34.1, "with_defects": 28.4}, "with boundaries that limit free paths to 100 nm, at 300 K": {"pure": 105, "with_defects": 68.8}, "with boundaries that limit free paths to 1000 nm, at 300 K": {"pure": 272, "with_defects": 138}}, "below_which_half_of_the_heat_is_carried_by_relaxation_times_at_300_K": {"frequency_THz": {"pure": 5.7}, "free_path_nm": {"pure": 540}}, "mean_scattering_rates_of_phonons_at_300_K_per_ns": {"1.5 THz": {"by_the_defects": 0.073, "by_their_mass_alone": 0.0079, "by_their_bonds_alone": 0.067, "in_the_pure_crystal": 2.3}, "2 THz": {"by_the_defects": 0.23, "by_their_mass_alone": 0.025, "by_their_bonds_alone": 0.22, "in_the_pure_crystal": 4.8}, "3 THz": {"by_the_defects": 1.2, "by_their_mass_alone": 0.13, "by_their_bonds_alone": 1.2, "in_the_pure_crystal": 7.2}, "4 THz": {"by_the_defects": 4.4, "by_their_mass_alone": 0.42, "by_their_bonds_alone": 4.9, "in_the_pure_crystal": 6.8}, "6 THz": {"by_the_defects": 34, "by_their_mass_alone": 2.5, "by_their_bonds_alone": 58, "in_the_pure_crystal": 15}, "8 THz": {"by_the_defects": 57, "by_their_mass_alone": 12, "by_their_bonds_alone": 82, "in_the_pure_crystal": 36}}}, "lowest_resonance": "none up to 12 THz, below which over 90% of the pure crystal's heat is carried", "the_guest's_neighbours": [{"to": "3 B", "distance_Å": 1.64, "stretching_constant_eV_per_Å2": 1.5}, {"to": "1 B", "distance_Å": 2.69, "stretching_constant_eV_per_Å2": 0.8}], "P's_neighbours_in_the_pure_crystal": [{"to": "4 B", "distance_Å": 1.96, "stretching_constant_eV_per_Å2": 9.3}], "principal_stiffnesses_against_moving_that_atom_alone_eV_per_Å2": {"O": [8.9, 14.2, 14.2], "P in the pure crystal": [23.3, 23.3, 23.3]}}, "HSE06": {"mean_conductivity_at_300_K_W_per_m_K": {"pure": 513, "1e17 per cm³": 512, "1e18 per cm³": 504, "1e19 per cm³": 443, "1e20 per cm³": 246, "1e21 per cm³": 89.0}, "defects_per_cm3_that_lower_it_by": {"a tenth": 6.8e+18, "half": 8.9e+19}, "with_1e20_defects_per_cm3": {"fall_at_300_K_percent": 52, "added_thermal_resistivity_at_300_K_m_K_per_kW": 2.1, "conductivity_at_300_K_with_part_of_the_scattering_W_per_m_K": {"the change of mass alone": 411, "the change of the bonds alone": 224}, "other_conductivities_W_per_m_K": {"at 200 K": {"pure": 1010, "with_defects": 395}, "at 400 K": {"pure": 339, "with_defects": 187}, "at 600 K": {"pure": 202, "with_defects": 131}, "with boundaries that limit free paths to 20 nm, at 300 K": {"pure": 35.3, "with_defects": 29.4}, "with boundaries that limit free paths to 100 nm, at 300 K": {"pure": 112, "with_defects": 72.2}, "with boundaries that limit free paths to 1000 nm, at 300 K": {"pure": 305, "with_defects": 146}}, "below_which_half_of_the_heat_is_carried_by_relaxation_times_at_300_K": {"frequency_THz": {"pure": 5.9}, "free_path_nm": {"pure": 550}}, "mean_scattering_rates_of_phonons_at_300_K_per_ns": {"1.5 THz": {"by_the_defects": 0.072, "by_their_mass_alone": 0.0077, "by_their_bonds_alone": 0.066, "in_the_pure_crystal": 2.2}, "2 THz": {"by_the_defects": 0.23, "by_their_mass_alone": 0.024, "by_their_bonds_alone": 0.21, "in_the_pure_crystal": 4.2}, "3 THz": {"by_the_defects": 1.2, "by_their_mass_alone": 0.13, "by_their_bonds_alone": 1.2, "in_the_pure_crystal": 6.2}, "4 THz": {"by_the_defects": 4.3, "by_their_mass_alone": 0.41, "by_their_bonds_alone": 4.8, "in_the_pure_crystal": 6.6}, "6 THz": {"by_the_defects": 34, "by_their_mass_alone": 2.5, "by_their_bonds_alone": 53, "in_the_pure_crystal": 12}, "8 THz": {"by_the_defects": 57, "by_their_mass_alone": 12, "by_their_bonds_alone": 80, "in_the_pure_crystal": 32}}}, "lowest_resonance": "none up to 12 THz, below which over 90% of the pure crystal's heat is carried", "the_guest's_neighbours": [{"to": "3 B", "distance_Å": 1.63}, {"to": "1 B", "distance_Å": 2.68}], "P's_neighbours_in_the_pure_crystal": [{"to": "4 B", "distance_Å": 1.96, "stretching_constant_eV_per_Å2": 10.1}], "principal_stiffnesses_against_moving_that_atom_alone_eV_per_Å2": {"O": [9.5, 16.5, 16.5], "P in the pure crystal": [24.1, 24.1, 24.1]}}, "PBEsol": {"mean_conductivity_at_300_K_W_per_m_K": {"pure": 475, "1e17 per cm³": 474, "1e18 per cm³": 467, "1e19 per cm³": 408, "1e20 per cm³": 226, "1e21 per cm³": 81.5}, "defects_per_cm3_that_lower_it_by": {"a tenth": 6.6e+18, "half": 8.7e+19}, "with_1e20_defects_per_cm3": {"fall_at_300_K_percent": 53, "added_thermal_resistivity_at_300_K_m_K_per_kW": 2.3, "conductivity_at_300_K_with_part_of_the_scattering_W_per_m_K": {"the change of mass alone": 386, "the change of the bonds alone": 206}, "other_conductivities_W_per_m_K": {"at 200 K": {"pure": 938, "with_defects": 364}, "at 400 K": {"pure": 314, "with_defects": 171}, "at 600 K": {"pure": 187, "with_defects": 120}, "with boundaries that limit free paths to 20 nm, at 300 K": {"pure": 33.5, "with_defects": 27.8}, "with boundaries that limit free paths to 100 nm, at 300 K": {"pure": 104, "with_defects": 66.7}, "with boundaries that limit free paths to 1000 nm, at 300 K": {"pure": 280, "with_defects": 133}}, "below_which_half_of_the_heat_is_carried_by_relaxation_times_at_300_K": {"frequency_THz": {"pure": 5.5}, "free_path_nm": {"pure": 600}}, "mean_scattering_rates_of_phonons_at_300_K_per_ns": {"1.5 THz": {"by_the_defects": 0.089, "by_their_mass_alone": 0.0087, "by_their_bonds_alone": 0.082, "in_the_pure_crystal": 2.5}, "2 THz": {"by_the_defects": 0.28, "by_their_mass_alone": 0.028, "by_their_bonds_alone": 0.27, "in_the_pure_crystal": 4.5}, "3 THz": {"by_the_defects": 1.5, "by_their_mass_alone": 0.14, "by_their_bonds_alone": 1.6, "in_the_pure_crystal": 5.9}, "4 THz": {"by_the_defects": 5.5, "by_their_mass_alone": 0.47, "by_their_bonds_alone": 6.4, "in_the_pure_crystal": 6.4}, "6 THz": {"by_the_defects": 42, "by_their_mass_alone": 3.1, "by_their_bonds_alone": 82, "in_the_pure_crystal": 13}, "8 THz": {"by_the_defects": 61, "by_their_mass_alone": 14, "by_their_bonds_alone": 73, "in_the_pure_crystal": 41}}}, "lowest_resonance": "none up to 12 THz, below which over 90% of the pure crystal's heat is carried", "the_guest's_neighbours": [{"to": "3 B", "distance_Å": 1.64}, {"to": "1 B", "distance_Å": 2.65}], "P's_neighbours_in_the_pure_crystal": [{"to": "4 B", "distance_Å": 1.96, "stretching_constant_eV_per_Å2": 9.5}], "principal_stiffnesses_against_moving_that_atom_alone_eV_per_Å2": {"O": [7.8, 14.7, 14.7], "P in the pure crystal": [22.4, 22.4, 22.4]}}}, "agreement": "At 300 K, 1e20 of these defects per cm³ lower the mean conductivity by 49% in r²SCAN, 52% in HSE06 and 53% in PBEsol. So the methods agree closely on the added resistivity, whose largest value is 1.10 times the smallest. Beside that of the P that it replaces, the guest's mean stiffness is 47% lower in r²SCAN, 41% lower in HSE06 and 45% lower in PBEsol. In every method the change of the bonds alone scatters more than that of mass. None of them has a resonance in the range that was searched.", "structure": {"host": {"cell_in_Å": {"r²SCAN": {"a": 4.532}, "HSE06": {"a": 4.516}, "PBEsol": {"a": 4.521}}, "sites_in_r²SCAN": [["B", "4a", 0.0, 0.0, 0.0], ["P", "4c", 0.25, 0.25, 0.25]], "starting_structure": "a measured one from the Crystallography Open Database"}, "the_guest's_place_in_r²SCAN_as_fractions_of_the_cell": [0.307, 0.307, 0.308], "nearby_atoms_in_r²SCAN_in_Å_from_the_guest_with_x_along_a_and_y_in_the_plane_of_a_and_b": [["O", 0.0, 0.0, 0.0], ["B", 0.81, -1.19, 0.8], ["B", -1.19, 0.81, 0.8], ["B", 0.81, 0.81, -1.19], ["B", -1.55, -1.55, -1.56], ["P", 2.02, 2.02, -0.23], ["P", 2.02, -0.22, 2.01], ["P", -0.22, 2.02, 2.01], ["P", -0.28, 1.95, -2.46], ["P", -0.28, -2.46, 1.95], ["P", 1.95, -2.46, -0.28], ["P", 1.95, -0.28, -2.46], ["P", -2.46, 1.95, -0.28], ["P", -2.46, -0.28, 1.95], ["B", 3.16, 0.89, 0.89], ["B", 0.89, 0.89, 3.16], ["B", 0.89, 3.16, 0.89]]}, "notes": {"on all the methods": ["These values are for this defect alone, spread at random, with no clusters or precipitates. The higher concentrations may be far more than the crystal can dissolve.", "Scattering by the defect's spin, or by its hopping between equivalent distortions, is left out.", "Spin–orbit coupling is left out.", "In r²SCAN, the added resistivity at 1e20 per cm³ changes by 0.17% without the finest mesh of wavevectors, by relaxation times, and by 6.1% if the second neighbours' own force constants come from the strain alone.", "In the small supercell, one k-point leaves a force of up to 0.11 eV/Å in r²SCAN on the structure that was relaxed with several. So the defect feels its periodic images strongly there, and the other methods' differences from r²SCAN are less sure.", "The pure crystal's own force constants and scattering rates were calculated once beforehand, in 77 core-hours, which the runs below leave out."]}, "run_times": ["r²SCAN relaxation in VASP, 2 runs (64 to 216 atoms): 407 to 1,117 s each on 32 vCPUs (AMD EPYC).", "r²SCAN relaxation in VASP (64 atoms): 43 s on 16 vCPUs (AMD EPYC).", "r²SCAN force constants in VASP (64 atoms): 806 s on 16 vCPUs (AMD EPYC).", "the change in the force constants, and the supercell's stability, 4 runs: 1 to 2 s each on 4 vCPUs (AMD EPYC).", "r²SCAN force constants in VASP, 4 runs (216 atoms): 948 to 2,732 s each on 32 vCPUs (AMD EPYC).", "the T-matrix, and the Boltzmann equation in phono3py, 3 runs: 383 to 408 s each on 16 vCPUs (AMD EPYC).", "the scattering's phase shifts, for any resonances, 3 runs: 63 to 89 s each on 16 vCPUs (AMD EPYC).", "HSE06 relaxation in VASP (64 atoms): 301 s on 16 vCPUs (AMD EPYC).", "HSE06 single point, with the orbitals' phases, in VASP (64 atoms): 135 s on 16 vCPUs (AMD EPYC).", "HSE06 force constants in VASP, 2 runs (64 atoms): 683 to 1,907 s each on 16 vCPUs (AMD EPYC).", "PBEsol relaxation in VASP (64 atoms): 97 s on 16 vCPUs (AMD EPYC).", "PBEsol force constants in VASP (64 atoms): 388 s on 16 vCPUs (Intel Xeon)."]}